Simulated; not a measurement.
{"title": "O₂ breaking its O–O bond, on bare Ir(111)", "sort": "an etchant's dissociation", "process": "chemical etching, by neutral molecules or atoms in a vacuum, with no ions, light or solvent", "equation": "the surface + O₂(g) → O (on 1 Ir) + O (on 3 Ir)", "notation": "A star marks an atom that is bound to the rest of the solid, a dot a dangling bond, and (g) one molecule or atom in the gas.", "surface": "bare Ir(111).", "molecules": ["O₂, oxygen"], "series": [{"series": "A molecule breaks one of its bonds on a bare surface (the surface: bare Ir(111))", "what_changes": "the etchant", "here": "O₂"}, {"series": "A molecule breaks one of its bonds on a bare surface (the etchant: O₂)", "what_changes": "the surface and its site", "here": "bare Ir(111)"}], "method": {"slab": "The slab was cut from the bulk crystal, with 4 atomic layers. The lowest 2 are held at the bulk's places. For this record DFT relaxed all but the 32 held atoms of the slab's 64 (Ir₆₄), in a periodic cell of 10.84 by 10.84 Å at 120° (1.02 nm²) that is 22.5 Å high.", "dft": "Plane-wave PAW DFT, with a cutoff of 570 eV (around which the plane waves fade out), a 3×3 mesh of k-points shifted from Γ by 0.5 and 0.5 of a step, Gaussian smearing of 0.2 eV and a dipole correction. Each gas is one molecule in a box, at the same cutoff. Structures were converged on r²SCAN+rVV10's own forces, to 0.03 eV/Å unless a doubt says otherwise, by our optimiser, in which a learned potential only chooses the next point. Each energy is then a single point with a search for lower electronic states, magnetic ones included. The values in rev-vdW-DF2 and RPBE are such single points on r²SCAN+rVV10's structures, and not those methods' own minima or saddles. RPBE has no dispersion term, so can put a state that dispersion binds, as it does a large adsorbed molecule, far too high.", "search": "Paths were searched with the potential PET-MAD (PET-MAD-S 1.6, learned from r²SCAN without spin), with D3(BJ) added. From 2 choices of reacting atoms it relaxed 112 poses with the bonds half made, tried to climb from 16 of them to saddles, and drove the bonds from 10 other starts, and found 21 paths, repeats included. The choices were of these sorts: with only O drawn to Ir; with O drawn to Ir and O to Ir. 8 of the lowest paths were then tried in DFT. The record gives one that runs downhill from the gas if there is one, and otherwise the lowest, preferring those without side reactions. Each saddle has a negative curvature in DFT, and was followed down on both sides. A lower path, or another reaction altogether, may exist. Any barrier between the gas and the path's start wasn't searched for in DFT. Beside those counts, a second search from 38 new starts, with another learned potential, offered DFT two further paths. The lowest product was sought from poses of the whole gas, and then by 412 relaxations in another learned potential, with the fragments set down at random sites or as in like cases' products. DFT relaxed 3 of the forms that those searches gave. The times that are listed leave out those searches' runs on the potentials.", "zero_point_terms": "They are harmonic, from the vibrations of 3 atoms at and around the reacting bonds, with all the others held.", "warnings": "The optimiser's points go through the program's interface for dynamics, which can warn of a trajectory's energy whenever the search jumps to an unrelated structure. A real change of electronic state at a given structure shows against its single point, and is then listed as a doubt."}, "known_errors": ["This sort of step hasn't been checked against measurements. Where 17 saddles from the same search were set against experiments, mostly for small molecules on silicon and metals, r²SCAN+rVV10's energy from the gas was off by 0.38 eV on average (70% of their mean size), and too low in 16. In a related check of 14 measured bonds of H, O, Cl and I atoms to metals, r²SCAN+rVV10 overbound by a mean 12% (28% in the four with a halogen), where RPBE erred by 5%.", "In a random 44 steps with a whole barrier, a harder search from another seed moved that by a mean 0.04 eV (3%), and lowered no highest saddle by over 0.05 eV, but in two it found only a barrier 0.3 or 0.5 eV (5 or 48%) higher. Of eight with a partial or stray path, it lowered one by 1.05 eV (75% of those barriers' mean). Of 11 with no barrier, it gave a saddle in one. ", "Energies are electronic ones, extrapolated to no smearing, with no zero-point, thermal or entropy terms and no spin–orbit coupling. They hold for this slab and coverage, and the slab's size wasn't varied for this case.", "In tests on other adsorbates, a slab of six planes bound them more strongly than this one, by a mean 0.11 eV in r²SCAN+rVV10 (5% for CO)."], "reacting_bonds": {"mechanism_searched": "One O–O bond parts. The halves were drawn towards open atoms of the surface, but are free to end anywhere, or to part further.", "site_and_mechanism": "with only O drawn to Ir", "bonds_to_break": ["O65–O66"], "pairs_that_the_search_drew_together": ["Ir49–O65"]}, "outcome": "One saddle was found on the path. The lowest product found is 2 O (each on 3 Ir).", "values": [{"quantity": "barrier", "definition": "The energy of the saddle less that of the adsorbed complex. The path itself starts 0.04 eV above the latter, and no barrier between those two was calculated.", "eV": {"r²SCAN+rVV10": 0.14, "rev-vdW-DF2": 0.1, "RPBE": 0.19}, "agreement": "The slab's 2 methods with dispersion span 0.04 eV, or 29% of r²SCAN+rVV10's value.", "zero_point_term_to_add_eV": {"r²SCAN+rVV10": -0.04}}, {"quantity": "saddle's energy from the gas", "definition": "The energy of the saddle less that of the reactants apart. It's negative where the saddle lies below the gas's level.", "eV": {"r²SCAN+rVV10": -1.22, "rev-vdW-DF2": -1.33, "RPBE": -0.51}, "agreement": "The slab's 2 methods with dispersion agree on the sign, and span 0.11 eV, or 9% of r²SCAN+rVV10's value. RPBE, without dispersion, has the same sign as r²SCAN+rVV10.", "zero_point_term_to_add_eV": {"r²SCAN+rVV10": 0.01}}, {"quantity": "reverse barrier", "definition": "The energy of the saddle less that of the path's end.", "eV": {"r²SCAN+rVV10": 1.34, "rev-vdW-DF2": 1.19, "RPBE": 1.24}, "agreement": "The slab's 2 methods with dispersion span 0.15 eV, or 11% of r²SCAN+rVV10's value.", "zero_point_term_to_add_eV": {"r²SCAN+rVV10": -0.02}}, {"quantity": "adsorption energy", "definition": "The energy of the adsorbed complex less that of the reactants apart. It's negative where the gas binds, before it reacts. Only places near the reacting sites were searched.", "eV": {"r²SCAN+rVV10": -1.37, "rev-vdW-DF2": -1.43, "RPBE": -0.71}, "agreement": "The slab's 2 methods with dispersion agree on the sign, and span 0.06 eV, or 4% of r²SCAN+rVV10's value. RPBE, without dispersion, has the same sign as r²SCAN+rVV10.", "zero_point_term_to_add_eV": {"r²SCAN+rVV10": 0.05}}, {"quantity": "reaction energy", "definition": "The energy of the path's end less that of the reactants apart. It's negative where the step releases energy. The product is the minimum in which this path ends, and may not be the lowest.", "eV": {"r²SCAN+rVV10": -2.57, "rev-vdW-DF2": -2.52, "RPBE": -1.76}, "agreement": "The slab's 2 methods with dispersion agree on the sign, and span 0.05 eV, or 2% of r²SCAN+rVV10's value. RPBE, without dispersion, has the same sign as r²SCAN+rVV10.", "zero_point_term_to_add_eV": {"r²SCAN+rVV10": 0.03}}, {"quantity": "reaction energy to the lowest product found", "definition": "The energy of the same bond's splitting, to the lowest product of a separate search over sites and conformers, which a learned potential proposed and DFT relaxed. No path to that product was calculated. This case's series take this value. In it O65 is bonded to Ir50, Ir54 and Ir49; O66 is bonded to Ir53, Ir56 and Ir57.", "eV": {"r²SCAN+rVV10": -3.87, "rev-vdW-DF2": -3.7, "RPBE": -2.78}, "agreement": "The slab's 2 methods with dispersion agree on the sign, and span 0.17 eV, or 4% of r²SCAN+rVV10's value. RPBE, without dispersion, has the same sign as r²SCAN+rVV10."}], "rate_constants": {"about": "log₁₀ of rates in s⁻¹ over one saddle at one site, by harmonic transition-state theory. Each takes its method's energies, and r²SCAN+rVV10's quantum vibrations of the atoms that the zero-point terms cover, with those under 50 cm⁻¹ raised to that. The spread is that of the methods with dispersion. It isn't the whole error, since tunnelling, other paths, anharmonic motion and the other atoms' entropy are left out. None is given where a barrier is too low for the theory, or from a molecule that the method binds by under 3kT. They haven't been checked against measurements, and aren't rates of growth or etching.", "tables": [{"of": "From the adsorbed complex over the saddle. The molecule can desorb instead, so this doesn't rank gases by how readily they react.", "rates": [{"celsius": 25, "log10_per_second": {"r²SCAN+rVV10": 11.0, "rev-vdW-DF2": 11.7, "RPBE": 10.1}, "spread_in_decades": 0.7}, {"celsius": 250, "log10_per_second": {"r²SCAN+rVV10": 11.9, "rev-vdW-DF2": null, "RPBE": 11.4}}]}, {"of": "Backwards from the path's end over the saddle.", "rates": [{"celsius": 25, "log10_per_second": {"r²SCAN+rVV10": -10.1, "rev-vdW-DF2": -7.6, "RPBE": -8.4}, "spread_in_decades": 2.5}, {"celsius": 250, "log10_per_second": {"r²SCAN+rVV10": -0.4, "rev-vdW-DF2": 1.0, "RPBE": 0.5}, "spread_in_decades": 1.4}, {"celsius": 600, "log10_per_second": {"r²SCAN+rVV10": 4.8, "rev-vdW-DF2": 5.6, "RPBE": 5.3}, "spread_in_decades": 0.8}]}]}, "notes": ["In rev-vdW-DF2 the atoms' moments differ much from r²SCAN+rVV10's in the path's end.", "In RPBE the atoms' moments differ much from r²SCAN+rVV10's in the path's end."], "states": {"about": "All of these are r²SCAN+rVV10's, unless a key names another method. An atom's number is its place in the cell, and a bonded neighbour is any atom within about 1.3 times the sum of the covalent radii, which at a saddle can be a mere contact. Energies count from the surface before the step, with any arriving gas far away. An imaginary wavenumber is from DFT's curvature along a direction that the optimiser's model gave, so its size is a lower limit. Stiff vibrations are the harmonic ones above 1300 cm⁻¹, of the atoms around the reacting bonds alone. Atoms' moments are Hirshfeld's. Where a molecule has no bound empty level, its LUMO is a state of its box. A d band's centre is taken from 10 eV below the Fermi level to 5 eV above. The dipole is the whole cell's, and is positive where its positive end is on top.", "in_order": [{"state": "the surface before the step", "is": "a minimum", "bonded_neighbours_Å": {"Ir49": "9 Ir at 2.68 to 2.71"}, "bader_charges_e": {"Ir49": -0.07}, "work_function_eV": 5.63, "d_band_centres_from_the_fermi_level_eV": {"Ir49": -2.39}, "dipole_e_Å": 0.01}, {"state": "the arriving gas", "is": "a molecule of O₂", "lengths_Å": {"O65–O66": 1.21}, "stiff_vibrations_per_cm": [1627], "bonded_neighbours_Å": {"O65": "O66 1.21", "O66": "O65 1.21"}, "bader_charges_e": {"O65": 0.0, "O66": 0.0}, "moments_muB": {"molecule": 2.0, "O65": 1.0, "O66": 1.0}, "homo_lumo_gap_eV": {"r²SCAN+rVV10": 3.44}}, {"state": "the adsorbed complex", "is": "a minimum off the path, the lowest that was found with the gas whole, which may lie at another site", "energy_eV": -1.37, "lengths_Å": {"O65–O66": 1.39, "O65–Ir49": 1.96, "O66–Ir50": 1.96}, "bonded_neighbours_Å": {"Ir49": "O65 1.96, 9 Ir at 2.68 to 2.78", "Ir50": "O66 1.96, 9 Ir at 2.68 to 2.78", "O65": "O66 1.39, Ir49 1.96", "O66": "O65 1.39, Ir50 1.96"}, "bader_charges_e": {"Ir49": 0.26, "Ir50": 0.26, "O65": -0.35, "O66": -0.35, "sum over the atoms from the gas": -0.7}, "work_function_eV": 5.84, "dipole_e_Å": -0.1, "other_bonds_since_the_reactants": "Ir50–O66 formed"}, {"state": "the path's start", "is": "a minimum", "energy_eV": -1.32, "lengths_Å": {"O65–O66": 1.44, "Ir49–O65": 1.97}, "other_bonds_since_the_reactants": "Ir61–O66 and Ir64–O66 formed"}, {"state": "the saddle", "is": "a saddle", "energy_eV": -1.22, "lengths_Å": {"O65–O66": 1.67, "Ir49–O65": 1.87}, "imaginary_wavenumber_per_cm": 468, "bonded_neighbours_Å": {"Ir49": "O65 1.87, 9 Ir at 2.69 to 2.78", "O65": "Ir49 1.87", "O66": "Ir61 2.06, Ir64 2.06"}, "bader_charges_e": {"Ir49": 0.34, "O65": -0.45, "O66": -0.52, "sum over the atoms from the gas": -0.96}, "work_function_eV": 5.86, "dipole_e_Å": -0.12, "other_bonds_since_the_reactants": "Ir61–O66 and Ir64–O66 formed"}, {"state": "the path's end", "is": "a minimum", "energy_eV": -2.57, "lengths_Å": {"O65–O66": 3.16, "Ir49–O65": 1.76}, "bonded_neighbours_Å": {"Ir49": "O65 1.76, 9 Ir at 2.71 to 2.86", "O65": "Ir49 1.76", "O66": "Ir61 2.02, Ir64 2.03, Ir60 2.03"}, "bader_charges_e": {"Ir49": 0.47, "O65": -0.58, "O66": -0.8, "sum over the atoms from the gas": -1.38}, "moments_muB": {"cell": 1.04, "Ir49": 0.55, "O65": 0.63, "O66": 0.0}, "work_function_eV": 5.91, "dipole_e_Å": -0.15, "other_bonds_since_the_reactants": "Ir60–O66, Ir61–O66 and Ir64–O66 formed"}]}, "structures": {"about": "Positions in Å of the reacting groups and the atoms that hold them, with the vacuum along +z. The minima and saddles are r²SCAN+rVV10's. The slab is periodic in its plane, so two bonded atoms may be printed a cell apart.", "the path's start": "Ir49 0.03 6.27 12.64; Ir60 -4.11 3.88 12.56; Ir61 -2.74 6.23 12.63; Ir64 -1.40 3.90 12.63; O65 -0.56 5.94 14.49; O66 -1.79 5.23 14.26", "the saddle": "Ir49 0.03 6.28 12.67; Ir60 -4.12 3.88 12.56; Ir61 -2.75 6.22 12.64; Ir64 -1.40 3.90 12.64; O65 -0.47 5.98 14.45; O66 -1.91 5.16 14.19", "the path's end": "Ir49 0.05 6.29 12.81; Ir60 -4.10 3.89 12.65; Ir61 -2.75 6.30 12.63; Ir64 -1.34 3.86 12.62; O65 -0.02 6.24 14.57; O66 -2.70 4.70 13.87"}, "run_times": ["search for the step's paths with the learned potential PET-MAD and D3(BJ) (66 atoms): 508 s on 16 vCPUs (AMD EPYC).", "starts for a second search with the learned potential PET-MAD and D3(BJ) (66 atoms): 311 s on 8 vCPUs (AMD EPYC).", "searches for saddles and their ends with a learned potential, and not DFT (66 atoms): 27 s on one shared H100.", "single points on a second search's paths with the learned potential PET-MAD and D3(BJ) (66 atoms): 80 s on 4 vCPUs (AMD EPYC).", "r²SCAN+rVV10 relaxation, with the learned potential PET-MAD choosing the steps, 6 runs (64 to 66 atoms): 159 to 1,419 s each on 16 vCPUs (AMD EPYC, AMD EPYC 9755, Intel Xeon 6975P-C).", "r²SCAN+rVV10 single point, with a search for lower electronic states, 9 runs (64 to 66 atoms): 597 to 1,712 s each on 16 vCPUs (AMD EPYC, AMD EPYC 9755, Intel Xeon).", "r²SCAN+rVV10 relaxation of a molecule in the DFT code, with the learned potential PET-MAD choosing the steps (2 atoms): 49 s on 8 vCPUs (AMD EPYC).", "r²SCAN+rVV10 single point of a molecule in the DFT code, with a search for lower electronic states (2 atoms): 39 s on 8 vCPUs (Intel Xeon).", "r²SCAN+rVV10 search for saddles and their ends in the DFT code, with the learned potential PET-MAD choosing the steps (66 atoms): 10,148 s on 16 vCPUs (AMD EPYC).", "rev-vdW-DF2 single point, with a search for lower electronic states, 2 runs (64 to 66 atoms): 379 to 525 s each on 16 vCPUs (AMD EPYC 9755, Intel Xeon).", "RPBE single point, with a search for lower electronic states, 2 runs (64 to 66 atoms): 352 to 430 s each on 16 vCPUs (AMD EPYC, Intel Xeon 6975P-C).", "rev-vdW-DF2 single point of a molecule in the DFT code, with a search for lower electronic states (2 atoms): 27 s on 8 vCPUs (AMD EPYC).", "RPBE single point of a molecule in the DFT code, with a search for lower electronic states (2 atoms): 21 s on 8 vCPUs (AMD EPYC).", "rev-vdW-DF2 single points on 3 structures in the DFT code, with a search for lower electronic states (66 atoms): 800 s on 16 vCPUs (AMD EPYC).", "RPBE single points on 3 structures in the DFT code, with a search for lower electronic states (66 atoms): 1,734 s on 16 vCPUs (Intel Xeon).", "r²SCAN+rVV10 force constants by finite differences in the DFT code, 4 runs (64 to 66 atoms): 279 to 1,172 s each on 16 vCPUs (AMD EPYC, Intel Xeon).", "r²SCAN+rVV10 force constants by finite differences in the DFT code (2 atoms): 104 s on 8 vCPUs (AMD EPYC)."]}